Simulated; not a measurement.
{"formula": "Sc6In2O", "space_group": "Fm-3m", "property": "surface energy and work function", "of": {"face": "(1 1 0)", "termination": "half a plane of Sc, with Sc2In2O at 1.59 Å beneath it as cut"}, "method": {"name": "r²SCAN on a slab", "program": "dft", "known_error": "In our r²SCAN tests on four faces of Fe and Ni, work functions were 0.25 to 1.0 eV too low, and Fe's mean surface energy matched measurement; other magnets' are untested."}, "notes": ["The slab was started in the crystal's magnetic order, and no other was tried at the face.", "The surface stress is rough: in our test on one face of a metal, it went from 0.8 to 1.9 N/m with the mesh and the thickness.", "The cut leaves half of one plane on each side, and a face that ends in a whole plane can have very different values.", "The cut breaks 21.0 Sc–In (3.18 Å), 21.0 Sc–Sc (3.18 Å) and 7.0 Sc–O (2.25 Å) bonds per nm², for the two new faces together.", "The slab is bare and stoichiometric. A learned potential (PET-OMat) chose its cut and starting positions, from which r²SCAN relaxed it. A reconstruction may have been missed, and no other thickness was tried.", "The remaining notes are on the crystal's structure and ground state.", "r²SCAN can give a metal moments that are too large, or that the real one lacks, and can choose the wrong order."], "values": {"surface_energy_J_per_m2": 1.33, "work_function_eV": 3.43, "tensile_surface_stress_averaged_over_directions_N_per_m": 0.7, "outer_atoms_move_out_from_slab_middle_A": {"Sc": -0.07}}, "structure": {"cell": {"a": 8.981}, "sites": [["Sc", "24e", 0.2504, 0, 0], ["In", "8c", 0.25, 0.25, 0.25], ["O", "4a", 0, 0, 0]], "relaxed_in": "r²SCAN", "starting_structure": "a calculated one from the Alexandria database", "slab": {"atoms": 36, "thickness_A": 12.7, "surface_cell": {"a": 6.35, "b": 8.98, "gamma": 90.0}}}, "ground_state": {"method": "r²SCAN", "program": "dft", "energy_above_hull_meV_per_atom": 24, "magnetic_order": "ferromagnetic"}, "notes_on_the_results": {"notes": ["Another cut of this face gives 1.43 J/m², as the mean of its two sides."]}, "run_times": {"this_property": ["The learned potential PET-OMat, first guess at the structure, which DFT may not use (9 atoms): 9 s on 4 vCPUs (AMD EPYC).", "The learned potential PET-OMat, screening and relaxations of candidate slabs, 3 runs (at most 96 atoms): from 28 s (1 face) to 66 s (7 faces) on 16 vCPUs (AMD EPYC), summing to 2.2 min.", "r²SCAN relaxation in a fixed cell, 5 runs (spin-polarised, cell with vacuum): from 41 s (18 atoms, 36 k-points, 4 steps) to 2.6 min (36 atoms, 30 k-points, 5 steps) on 16 vCPUs (AMD EPYC), summing to 8.3 min.", "r²SCAN single point, 5 runs (spin-polarised, cell with vacuum): from 58 s (18 atoms, 81 k-points) to 4.9 min (36 atoms, 45 k-points) on 16 vCPUs (AMD EPYC), summing to 12 min.", "r²SCAN single point, 2 runs (spin-polarised): 48 s (9 atoms, 1,215 k-points) and 3.4 min (18 atoms, 585 k-points) on 16 vCPUs (AMD EPYC).", "r²SCAN single point, 2 runs (9 atoms, spin-polarised): 2.0 min (1,323 k-points) and 2.3 min (1,053 k-points) on 4 vCPUs.", "Together these used 7.5 vCPU-hours.", "These runs were for 5 cuts of its faces together."]}}